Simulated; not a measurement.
{"formula": "Cs7Nb(SO4)6", "space_group": "R-3", "property": "relaxed structure and formation energy", "method": {"name": "r²SCAN", "program": "dft", "known_error": "On oxides and halides in our tests, it missed measured formation enthalpies by 0.07 eV per atom and volumes by 1% on average. Its competing phases and elements may have used any of our builds. Put on one zero, their energies agreed within 0.13 meV per atom in nine of ten, but about one magnetic run in fifty ended in another state."}, "notes": ["A learned potential took the relaxation's first steps, and DFT finished it. No distortion of lower symmetry was looked for, except any that an order of spins or orbitals brings, so the crystal may be unstable against one.", "The hull is built from a list of measured and predicted phases of these elements, in the same method. Most of those were relaxed by a learned potential and then loosely by DFT, which in a few left the potential's cell as it was.", "In our tests the cohesive energies of 22 transition metals missed by 0.4 eV per atom on average, and a compound carries its elements' errors in proportion.", "A label such as Cs1 counts that element's sites, in the structure's order.", "The formation energy is relative to bcc Cs, bcc Nb, orthorhombic S₈ and O₂ molecules.", "Our list of phases has no other structure of this formula, so none was compared.", "In a wide-gap oxide of Ti, V, Nb, Ta, Mo or W, the gap in r²SCAN is typically 0 to 15% below the measured edge of absorption, by our tests."], "structure": {"cell": {"a": 16.601, "c": 9.432}, "sites": [["Cs", "3a", 0, 0, 0], ["Cs", "18f", 0.0321, 0.4382, 0.7564], ["Nb", "3b", 0, 0, 0.5], ["S", "18f", 0.0352, 0.1807, 0.7184], ["O", "18f", 0.007, 0.9066, 0.3798], ["O", "18f", 0.0283, 0.8442, 0.1615], ["O", "18f", 0.0394, 0.2561, 0.633], ["O", "18f", 0.0712, 0.8731, 0.7619]], "relaxed_in": "r²SCAN", "before_relaxation": {"source": "a guess, made by putting other elements into another crystal's structure, and relaxing or resizing it with learned potentials", "space_group": "R-3", "cell": {"a": 16.483, "c": 9.862}, "sites": [["Cs", "3a", 0, 0, 0], ["Cs", "18f", 0.0301, 0.4375, 0.7634], ["Nb", "3b", 0, 0, 0.5], ["S", "18f", 0.0364, 0.1779, 0.716], ["O", "18f", 0.0097, 0.908, 0.3822], ["O", "18f", 0.0231, 0.8483, 0.1636], ["O", "18f", 0.0381, 0.2552, 0.6407], ["O", "18f", 0.0645, 0.8698, 0.7476]]}}, "values": {"formation_energy_eV_per_atom": -1.961, "energy_above_hull_meV_per_atom": 0, "cohesive_energy_eV_per_atom": 4.52, "band_gap_eV": 3.43, "gap_is_direct": true, "least_direct_gap_eV": 3.43, "density_g_per_cm3": 3.54, "volume_Å3_per_atom": 19.75, "magnetic_order": "none", "dimensions_of_bonding": 3, "is_polar": false, "nearest_neighbours_Å": {"S–O": 1.46, "Nb–O": 1.97, "Cs–O": 2.97}, "neighbours": {"Cs1": "12 O (6 at 3.23 and 6 at 3.66 Å) [6 more O at 3.93 Å]", "Cs2": "7 O at 2.97 to 3.30 Å [1 more O at 3.85 Å]", "Nb": "6 O at 1.97 Å [NbO₆ octahedron]", "S": "4 O (3 at 1.46 and 1 at 1.56 Å)", "O1": "1 S at 1.56 Å and 1 Nb at 1.97 Å (S–O–Nb 154°)", "O2 and O3": "1 S at 1.46 Å and 3 Cs at 2.97 to 3.30 Å", "O4": "1 S at 1.46 Å and 3 Cs (1 at 3.02, 1 at 3.08 and 1 at 3.66 Å)"}, "shortest_distances_of_other_pairs_Å": {"Cs–S": 3.7}, "lowest_mixture_of_other_formulas": [{"formula": "Cs2SO4", "space_group": "Pnma", "share_of_atoms": 0.368, "formation_energy_eV_per_atom": -2.043, "structure_is_from": "the Materials Project"}, {"formula": "CsNbO(SO4)2", "space_group": "Pnma", "share_of_atoms": 0.342, "formation_energy_eV_per_atom": -1.976, "structure_is_from": "the Materials Project"}, {"formula": "Cs2S2O7", "space_group": "P-1", "share_of_atoms": 0.289, "formation_energy_eV_per_atom": -1.809, "structure_is_by_analogy": true}], "energy_above_that_mixture_meV_per_atom": -9}, "notes_on_the_results": {"notes": ["Through its 6 O, Nb shares corners with 6 S. Through its 4 O, S shares a corner with 1 Nb. That count leaves out Cs.", "The relaxed crystal is itself among the listed phases, one built by analogy with a form of K₇NbS₆O₂₄.", "No moments survive from a start with parallel spins.", "The band gap is direct, at Γ. The conduction bands are as low at the zone-boundary point k = (0, 1, 0.5), to within 0.01 eV. Here k is in the reciprocal axes of the conventional cell."]}, "run_times": {"relaxation_and_ground_state": ["The learned potential PET-MAD, first guess at the structure, which DFT may not use (38 atoms): 13 s on 4 vCPUs (AMD EPYC).", "r²SCAN single point, 2 runs (38 atoms): 21 s (3×3×3 k-mesh, spin-polarised) and 27 s (4×4×4 k-mesh) on 16 vCPUs (Intel Xeon).", "r²SCAN relaxation (38 atoms, 3×3×3 k-mesh, 8 steps): 16 s on 16 vCPUs (Intel Xeon).", "r²SCAN single point with band energies, 2 runs (38 atoms, 3×3×3 k-mesh): 14 s (bands at 26 k-points) and 21 s (bands at 25 k-points) on 16 vCPUs (Intel Xeon).", "Together these used 27 vCPU-minutes."]}}